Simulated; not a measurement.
{"material": "amorphous Si₆₈N₂₄O₈ at 2.502 g/cm³", "nominal_atomic_percent": {"N": 24.0, "O": 8.0, "Si": 68.0}, "how_its_cells_were_made": "Learned potentials (NEPs) cooled 6 melts of about 100 atoms (starting temperature 3100 to 3900 K) at 5.4 to 27 K/ps, at the stated density. Of several coolings of each, the amorphous one of lowest energy was annealed by the learned potential PET-MAD. The amorphous ones were 6 from NEP89. VASP, in r²SCAN+rVV10 without spin, then relaxed each glass's atoms at 0 K. Springs hindered gas molecules from forming while it was hot. The density is an input. So fast a quench leaves far more dangling bonds than a real film has, and the composition may really crystallise or unmix.", "cell": "Number 2 of 6. One cell's values scatter about the glass's.", "atoms_in_the_cell": {"N": 24, "O": 8, "Si": 68}, "structure": {"method": "A learned potential's quench, last relaxed in r²SCAN+rVV10 by our DFT code.", "cubic_cell_side_angstrom": 11.636, "positions_angstrom": {"N": [[1.32, 0.88, 3.37], [10.01, 0.32, 3.69], [1.11, 2.56, 1.07], [9.6, 5.22, 1.45], [1.58, 2.14, 5.87], [5.06, 2.52, 11.22], [10.86, 2.93, 4.26], [0.61, 7.53, 11.2], [3.57, 1.21, 1.59], [5.76, 5.19, 11.44], [0.6, 10.66, 5.29], [10.26, 3.46, 11.09], [1.83, 3.64, 3.45], [3.35, 4.13, 1.06], [7.6, 3.17, 0.75], [2.36, 8.14, 1.73], [3.16, 6.49, 11.31], [7.08, 3.48, 9.63], [0.97, 5.53, 1.5], [8.1, 2.38, 3.47], [4.65, 10.13, 1.42], [6.4, 0.7, 1.75], [5.46, 3.08, 2.36], [10.05, 2.29, 1.61]], "O": [[2.69, 9.89, 7.13], [6.06, 1.58, 5.06], [5.14, 9.06, 6.54], [4.61, 11.5, 3.73], [7.27, 9.92, 7.74], [6.69, 10.64, 5.22], [4.89, 10.53, 8.72], [4.47, 11.59, 6.33]], "Si": [[1.19, 10.56, 6.96], [7.56, 11.24, 1.01], [10.53, 4.56, 9.77], [8.53, 2.15, 7.08], [3.61, 8.16, 10.55], [10.18, 11.09, 9.25], [9.35, 4.25, 7.75], [1.43, 5.17, 7.25], [10.53, 7.96, 11.37], [0.94, 2.38, 4.28], [11.18, 8.09, 3.01], [5.99, 8.32, 10.58], [7.19, 7.41, 2.43], [4.31, 5.57, 0.66], [7.07, 6.27, 10.71], [0.99, 1.24, 7.26], [4.25, 10.26, 7.24], [6.24, 9.29, 1.13], [4.1, 4.02, 8.15], [11.04, 5.78, 2.33], [2.66, 5.84, 9.4], [1.26, 10.83, 0.53], [9.25, 3.63, 0.83], [7.96, 0.03, 10.25], [1.15, 4.16, 9.38], [7.39, 2.52, 5.07], [3.39, 6.91, 4.53], [3.55, 6.66, 7.06], [10.91, 5.58, 6.5], [3.04, 4.52, 4.37], [4.3, 2.7, 1.12], [2.62, 3.49, 6.38], [11.21, 2.24, 0.3], [0.29, 0.52, 10.49], [6.74, 9.37, 6.28], [9.31, 10.77, 2.55], [1.85, 1.09, 1.7], [5.13, 4.39, 3.45], [5.48, 0.09, 5.07], [5.63, 5.44, 7.15], [1.77, 4.01, 1.75], [1.92, 1.88, 9.33], [10.07, 7.56, 7.39], [3.16, 9.42, 0.79], [10.96, 9.7, 1.27], [9.49, 9.11, 4.25], [9.79, 1.98, 3.27], [8.38, 7.81, 5.79], [10.54, 4.74, 4.35], [10.3, 0.67, 7.21], [1.38, 7.86, 9.63], [11.46, 9.2, 8.34], [6.41, 3.61, 11.2], [9.44, 6.9, 9.58], [6.6, 4.66, 5.19], [1.45, 10.86, 3.85], [6.97, 2.31, 2.13], [8.73, 6.59, 0.75], [6.99, 1.86, 8.95], [5.01, 6.55, 2.67], [4.8, 0.08, 2.11], [1.71, 6.89, 0.69], [6.48, 10.13, 9.17], [10.47, 11.06, 5.15], [8.26, 6.01, 4.32], [4.5, 2.16, 9.57], [1.87, 8.39, 3.38], [7.33, 5.02, 8.76]]}}, "density": {"method": "It's an input.", "g_per_cm3": 2.5}, "pressure": {"method": "The static pressure at that density, in r²SCAN+rVV10 by our DFT code.", "known_error": "It was within 1.5 GPa of VASP's in 19 films. It depends on the quench, and isn't a prediction of a deposited film's stress.", "gpa": -1.1}, "thermal_conductivity": {"method": "Calculated by the harmonic theory of Allen and Feldman, in r²SCAN+rVV10 without spin, by our plane-wave PAW DFT code. That relaxed the cell's atoms again at its volume, to 0.003 eV/Å, and found its force constants by perturbation theory, at 500 eV and the k-point (¼, ¼, ¼). They were interpolated to 4×4×4 wavevectors. The long-ranged forces of the Born charges are left out in this cell, where the filled and empty levels at that k-point, which may be a defect's, lie within 0.5 eV, and the levels there are smeared by 0.05 eV. A mode's diffusivity sums its couplings to the others by the heat flux, and we gave that sum's delta function a Gaussian's standard deviation of 1.3 meV, which is four spacings of the lower half of the modes. The modes have Bose–Einstein statistics, and the structure is frozen at every temperature. Anharmonicity, the long free paths of sound waves, any electrons' heat and a film's interfaces are left out.", "known_error": "It failed its check, and can read far too low. For 17 films of silicon nitride, silicon and carbon at room temperature, it gave a median 0.7 of the measured value, and 0.4 to 1.0 for eight in ten. It told them apart no better than one constant does. Hydrogenated silicon came out at a third of the measured value, and a bulk diamond-like carbon at under a tenth. Three carbon films read 0.8 to 1.5 at room temperature, and 0.4 to 0.9 at 100 K.", "cautions": ["Some of these results are doubtful; see the notes after them."], "at_300_k_w_per_m_k": 0.771, "along_x_y_and_z_at_300_k_w_per_m_k": [0.903, 0.685, 0.724], "by_temperature_w_per_m_k": {"100 K": 0.405, "150 K": 0.566, "200 K": 0.666, "250 K": 0.729, "300 K": 0.771, "400 K": 0.819, "500 K": 0.844, "600 K": 0.859}, "notes_on_the_results": {"cautions": ["In this cell, halving or doubling the Gaussian changes the value at 100 K by 14%."]}}, "run_times": ["r²SCAN+rVV10 relaxation, perturbation theory and Allen–Feldman sums in our DFT code (100 atoms): 573 s on 16 vCPUs (AMD EPYC)."]}